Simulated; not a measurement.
{"step": "SiH2Cl* → SiHCl* + H*", "face": "C49-TiSi₂(021)", "about": "Part of a network of reactions for the thermal atomic layer deposition of TiSi2 on itself. The slab was cut from the crystal at rev-vdW-DF2's lattice (a = 3.537, b = 13.585, c = 3.572 Å), and is 8.6 Å thick, with its lowest 56% of atoms held and Si outermost. In rev-vdW-DF2 it had the lowest surface energy, by only 0.1%, of 34 endings of 9 low-index faces that aren't polar, each in its smallest cell, at chemical potentials midway between those of the film's equilibria with its two neighbouring solids. In rev-vdW-DF2's tests of this slab with Cl, CO and an adatom, a finer k-mesh than the energies' moved an energy of adsorption by up to 0.010 eV (0.7%), a wider cell (where the site was the same) by 0.01 eV (0.8%), and more held layers by 0.04 eV (3.3%), where the percentages are of those energies' mean size. By rev-vdW-DF2's static energies this ending would take up more Si even at the film's Si-poor limit, so a lone fragment here binds to a face that would probably be partly covered. The solid TiSi2 of a cycle's reactions is the usual form, against which this one's static energy is -0.015 eV an atom in rev-vdW-DF2. The film is taken to be this form of the crystal, though it may grow in another, or be amorphous.", "method": "Plane-wave PAW DFT in our DFT code. rev-vdW-DF2 made the structures and vibrations, from starts that learned potentials proposed, and r²SCAN+rVV10, optB88-vdW and RPBE are single points on those structures. optB88-vdW is close kin to rev-vdW-DF2, so their agreement shows little, and RPBE has no dispersion, so it binds large fragments too weakly. A star marks what is adsorbed. Each fragment is alone in its cell on a clean face, where a film that grows is crowded and rough. Energies are electronic, with no zero-point energy unless they say so. The slab is Ti30Si60, with its lowest 50 atoms held, in a cell of 1.36 nm² by 25 Å, with a dipole correction. Its k-mesh is 2×2 shifted for structures and 3×3 for energies, which are extrapolated from a Gaussian smearing of 0.2 eV. Each energy had a search for lower electronic states. rev-vdW-DF2's also tested for a magnet, and the other methods have spin only where it found one. Wavenumbers are with the slab held still, so by the reduced mass the stretch of a bond to one of its atoms is too low, by up to about half where that atom is much the lighter. Reactants and products are each at their lowest found, and apart, from runs that aren't among those timed here. Atoms count as bonded within 1.22 times the sum of their covalent radii plus 0.1 Å, and hollows of different stacking aren't told apart.", "search": "The learned potential PET-MAD began 18 scans and 40 guesses with the bonds half made, and refined the lowest, which it also tried at 24 other places. Another learned potential climbed from 32 copies of the lowest tops. DFT tried 4 of the lowest paths, and a lower one may exist. Moves between sites and conformers are taken to be faster than the step. One calculator jumped between all these structures, which is the likely cause of any warning on its trajectory's energy.", "known_errors": ["Against 15 barriers of small molecules on Ru, Rh, Ir and NiAl, derived from measurements (three are those of functionals that match molecular beams, one of them RPBE), the mean absolute error was 0.41 eV (46% of the mean size) in rev-vdW-DF2, 0.50 (55%) in r²SCAN+rVV10, 0.35 (39%) in optB88-vdW and 0.16 (18%) in RPBE. On average rev-vdW-DF2 put the 7 from the gas 0.56 eV (77%) too low, the 5 splittings on the surface 0.29 eV (31%) too low and the 3 recombinations 0.28 eV (22%) too high. In rev-vdW-DF2, 29 differences between them of over 0.2 eV (0.87 on average) were 58% off, and 86% had the right sign. So rev-vdW-DF2 missed our pass mark (0.2 eV and 25%, with differences under 50% off and 85% right in sign). RPBE met it. Trends between faces are barely tested. No measured case had a halogen, a precursor or a large ligand, or was on Mo or a silicide.", "A random 162 steps were searched again on PET-MAD alone, about three times as hard and from another seed. In rev-vdW-DF2 its top was over 0.1 eV lower (about 14% of a typical barrier) in 24, and that much higher in 11. Only 10 of the lower ones were converged saddles that lead to the products, and those were at most 0.5 eV lower.", "As a test of the program alone, VASP made r²SCAN+rVV10 single points on the same structures for 1099 steps of smaller fragments without spin. Its barriers differed from our DFT code's by a mean 0.004 eV (0.6% of their mean size), and by at most 0.03."], "outcome": "The top is a saddle that was converged on DFT's forces, with a negative curvature along its mode. DFT relaxations from its two sides gave the structures before and after it. Those could stop at 0.05 eV/Å, so either may be a shelf and no true minimum.", "top_above_the_reactants_eV": {"rev-vdW-DF2": 0.53, "r²SCAN+rVV10": 0.63, "optB88-vdW": 0.55, "RPBE": 0.59, "range": "0.10 eV, 17% of their mean size (0.10 eV without RPBE)"}, "reaction_energy_eV": {"rev-vdW-DF2": -0.15, "r²SCAN+rVV10": -0.27, "optB88-vdW": -0.11, "RPBE": -0.19, "range": "0.16 eV, 89% of their mean size (0.16 eV without RPBE)", "signs": "agree"}, "rates": {"about": "By transition-state theory, at kT/h over the highest in free energy of the top and the two sides, with no tunnelling, diffusion or count of equivalent paths. Where two fragments meet, a constant is per site, and is to be multiplied by both coverages. The adsorbate's atoms vibrate harmonically on a rigid slab, with imaginary modes and those under 50 cm⁻¹ raised to that, which understates the entropy of what is loosely bound.", "°C": [200, 300, 400], "forward": {"rev-vdW-DF2_zero_point_change_to_the_top_eV": -0.08, "rev-vdW-DF2_prefactor_over_the_top_at_300_°C_per_s": "8.6e+12", "log10_rate_constant_per_s": {"rev-vdW-DF2": [8.1, 9.0, 9.6], "r²SCAN+rVV10": [7.1, 8.2, 8.9], "optB88-vdW": [7.9, 8.8, 9.5], "RPBE": [7.5, 8.5, 9.2], "range": [1.0, 0.8, 0.7], "range_without_RPBE": [1.0, 0.8, 0.7]}}, "backward": {"rev-vdW-DF2_zero_point_change_to_the_top_eV": -0.04, "rev-vdW-DF2_prefactor_over_the_top_at_300_°C_per_s": "7.9e+12", "log10_rate_constant_per_s": {"rev-vdW-DF2": [6.0, 7.3, 8.1], "r²SCAN+rVV10": [3.8, 5.4, 6.5], "optB88-vdW": [6.3, 7.5, 8.3], "RPBE": [5.1, 6.5, 7.5], "range": [2.5, 2.1, 1.8], "range_without_RPBE": [2.5, 2.1, 1.8]}}}, "in_rev-vdW-DF2": {"apart": {"SiH2Cl*": "Si to 1 Si and 1 Ti; H to 1 Ti", "H*": "H to 1 Si", "SiHCl*": "Si to 2 Si"}, "along_the_path": {"before": {"eV_against_the_top_on_the_structures_mesh": -0.51, "parting_Si1–H2_Å": 1.56, "bonded": "Si to 1 Si and 1 Ti; H to 1 Ti"}, "top": {"eV_against_the_top_on_the_structures_mesh": 0.0, "parting_Si1–H2_Å": 2.23, "bonded": "Si to 1 Si and 1 Ti; H to 1 Si and 1 Ti"}, "after": {"eV_against_the_top_on_the_structures_mesh": -0.03, "parting_Si1–H2_Å": 2.56, "bonded": "Si to 1 Si and 1 Ti; H to 1 Si and 2 Ti"}}, "at_the_top": {"bonds_to_the_slab_Å": {"Si1–Si(s)": [2.34], "Si1–Ti(s)": [2.61], "H2–Si(s)": [1.67], "H2–Ti(s)": [1.96]}, "own_bonds_Å": {"Si1–H3": 1.5, "Si1–Cl4": 2.09}, "bader_charge_e": -0.71, "bader_charges_e": {"Si1": 1.23, "H2": -0.56, "H3": -0.62, "Cl4": -0.75}, "work_function_eV": {"clean": 4.95, "with_it": 5.06}, "d_band_centre_of_the_bonded_atoms_when_clean_eV": 1.01, "largest_move_of_a_slab_atom_Å": 0.25, "wavenumbers_cm-1": "311i 48 64 126 202 282 490 511 747 966 1221 2113", "structure_Å": "Si1 0.00 0.00 1.33; H2 -0.12 2.01 0.39; H3 -0.96 0.67 2.26; Cl4 1.18 -1.17 2.60; Ti(s) 0.70 0.91 -1.01; Si(s) -1.13 -1.24 -0.30; Si(s) 0.62 3.46 0.01"}}, "run_times": ["a search for a fragment's poses with the learned potential PET-MAD (94 atoms): 335 s on 16 vCPUs (Intel Xeon).", "a search for a step's saddles with the learned potential PET-MAD (94 atoms): 770 s on 16 vCPUs (Intel Xeon).", "rev-vdW-DF2 search for a saddle and its ends in our DFT code, with the learned potential PET-MAD choosing the steps, 2 runs (94 atoms): 378 to 525 s each on 16 vCPUs (AMD EPYC).", "rev-vdW-DF2 relaxation of a slab in our DFT code (90 atoms): 52 s on 16 vCPUs (Intel Xeon).", "rev-vdW-DF2 single point on a slab in our DFT code, with a search for lower electronic states, 3 runs (90 to 94 atoms): 31 to 510 s each on 16 vCPUs (AMD EPYC, Intel Xeon).", "r²SCAN+rVV10 single point on a slab in our DFT code, with a search for lower electronic states, 2 runs (90 to 94 atoms): 119 to 190 s each on 16 vCPUs (AMD EPYC).", "optB88-vdW single point on a slab in our DFT code, with a search for lower electronic states, 2 runs (90 to 94 atoms): 33 to 71 s each on 16 vCPUs (AMD EPYC, Intel Xeon).", "RPBE single point on a slab in our DFT code, with a search for lower electronic states, 2 runs (90 to 94 atoms): 44 to 120 s each on 16 vCPUs (AMD EPYC, Intel Xeon).", "searches for saddles and their ends with a learned potential, and not DFT (94 atoms): 18 s on one shared H100.", "rev-vdW-DF2 force constants of an adsorbate by finite differences in our DFT code (94 atoms): 658 s on 16 vCPUs (Intel Xeon)."]}